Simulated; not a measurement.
{"formula": "MgIr3Si7", "space_group": "R-3c", "property": "Bader charges", "method": {"name": "r²SCAN, with Bader's analysis of the density", "program": "our DFT code", "known_error": "In our tests on over 100 crystals, our DFT code's and VASP's mean charges of an element differed by 0.01 e in the median, and by about 0.3 e at most, in perchlorates, where our DFT code's match a calculation with all the electrons."}, "notes": ["Sites are numbered by element in the order of the structure's list, and are given only where an element's atoms differ by 0.05 e or more.", "A Bader charge is not an oxidation state: in a salt it's usually smaller, and in an alloy it also counts how the atoms share the space.", "Our own script averages the atoms' charges, and gives any maximum of the density on a bond between two like atoms of a non-metal or metalloid to those atoms.", "Electrons between the atoms, as in an electride, count as an atom's unless the density has a maximum there.", "The values leave out spin–orbit coupling."], "values": {"mean_charges_e": {"Mg": 1.69, "Ir": -2.05, "Si": 0.64}, "charges_of_unlike_sites_e": {"Si1": 0.79, "Si2": 0.61}, "mean_basin_volumes_Å3": {"Mg": 5.9, "Ir": 23.7, "Si": 12.3}}, "structure": {"cell": {"a": 7.533, "c": 19.867}, "sites": [["Mg", "6b", 0, 0, 0], ["Ir", "18e", 0.3242, 0, 0.25], ["Si", "6a", 0, 0, 0.25], ["Si", "36f", 0.0121, 0.2009, 0.1373]], "relaxed_in": "r²SCAN", "starting_structure": "a measured one from the Crystallography Open Database"}, "ground_state": {"method": "r²SCAN", "program": "our DFT code", "energy_above_hull_meV_per_atom": 1, "magnetic_order": "none"}, "run_times": {"this_property": ["Our DFT code, r²SCAN single point with Bader charges (22 atoms, 320 k-points): 29 s on 16 vCPUs (AMD EPYC)."]}}